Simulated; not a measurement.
{"formula": "Sn2P2S6", "space_group": "Pc", "property": "band gap under pressure", "method": {"name": "r²SCAN, from cells of slightly less and more volume with the shape and atoms relaxed, at 0 K", "program": "dft", "known_error": "In our tests of r²SCAN on nine mostly stiff crystals without moments, the gap's dE/d ln V was on average 1.0 eV from the measured one and its dE/dP 7 meV per GPa, though a soft crystal's error per GPa can be many times that."}, "notes": ["The slopes leave out spin–orbit coupling, which can change them.", "The remaining notes are on the crystal's structure and ground state.", "The gap in r²SCAN is typically 20 to 30% too narrow, by our tests."], "caution": "Some of these results are doubtful; see the notes after them.", "values": {"gap_slope_with_pressure_meV_per_GPa": null, "gap_slope_with_log_volume_eV": null, "least_direct_gap_slope_with_log_volume_eV": 2.16, "hydrostatic_bulk_modulus_GPa": null}, "structure": {"cell": {"a": 6.601, "b": 7.577, "c": 11.885, "beta": 123.88}, "sites": [["Sn", "2a", 0, 0.1042, 0], ["Sn", "2a", 0.4599, 0.3623, 0.5175], ["P", "2a", 0.08, 0.3628, 0.6414], ["P", "2a", 0.3289, 0.1435, 0.7708], ["S", "2a", 0.101, 0.0527, 0.2494], ["S", "2a", 0.3121, 0.4507, 0.1524], ["S", "2a", 0.4889, 0.0681, 0.6723], ["S", "2a", 0.5569, 0.2309, 0.9612], ["S", "2a", 0.8575, 0.2513, 0.4562], ["S", "2a", 0.905, 0.4525, 0.726]], "relaxed_in": "r²SCAN", "starting_structure": "a measured one from the Crystallography Open Database"}, "ground_state": {"method": "r²SCAN", "program": "dft", "energy_above_hull_meV_per_atom": 0, "band_gap_eV": 2.38, "band_gap_with_spin_orbit_eV": 2.34, "magnetic_order": "none"}, "notes_on_the_results": {"notes": ["With 2% less and more volume (steps of 0.02 in ln V), and the shape and atoms relaxed, the pressure changes by +0.30 and −0.23 GPa, which is a bulk modulus of 13.3 GPa. Each 1% of volume changes a by 0.16%, b by 0.27% and c by 0.60%, and the angles too. Since layers, chains and molecules are too easily squeezed without dispersion forces, that modulus can't be trusted, and nor can a slope per GPa, so neither counts as a result.", "The r²SCAN gap changes by −69 meV when squeezed and by +61 meV when stretched. Those make no single slope. The squeezed side alone gives a dE/d ln V of 3.46 eV and the stretched side 3.04, and neither counts as a result.", "The least direct gap changes by −44 meV when squeezed and by +42 meV when stretched, so its dE/d ln V is 2.16 eV and its dE/dP is −162.2 meV per GPa.", "The remaining notes are on the crystal's structure and ground state.", "Its volume ends 8% larger than in the measured structure from which it began, which is beyond the usual error."]}, "run_times": {"this_property": ["r²SCAN relaxation in a fixed cell, 7 runs (20 atoms, 72 k-points): from 28 s (5 steps) to 52 s (7 steps) on 16 vCPUs (AMD EPYC), summing to 4.7 min.", "r²SCAN single point with band energies, 3 runs (20 atoms, 24 k-points): from 15 s (bands at 40 k-points) to 18 s (bands at 45 k-points) on 16 vCPUs (AMD EPYC), summing to 49 s.", "Together these used 88 vCPU-minutes."]}}